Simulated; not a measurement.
{"property": "core-level binding energies and their shifts (XPS)", "surface": "α-cristobalite SiO₂(101) with 2.4 OSiMe₃ and 2.4 OH per nm²", "species": "HfF4 (hafnium tetrafluoride), adsorbed whole. Its Hf is bonded to 1 O of the surface. It accepts 1 hydrogen bond.", "structure_from": "r²SCAN+rVV10 in our DFT code relaxed it, after a search with a learned potential. It's the lowest structure found in which the adsorbate stays whole, and its reactions, which may lead lower, weren't searched for. In that functional it lies at -1.24 eV from the clean slab and the free adsorbate.", "series": ["Core levels after adsorption of compounds of Hf on α-cristobalite SiO₂(101) with 2.4 OSiMe₃ and 2.4 OH per nm², changing the ligands", "Core levels after adsorption of the compounds MF4 on α-cristobalite SiO₂(101) with 2.4 OSiMe₃ and 2.4 OH per nm², changing the central atom M", "Core levels after adsorption of HfF4 on the metals, nitrides and oxides that meet in selective deposition, changing the surface"], "slab": "The slab was cut from the bulk crystal, with two sheets of tetrahedra. Its lowest layers are held at the bulk's places, and their cut bonds are capped with H. Its top was annealed with the learned potential PET-MAD-S 1.6, and r²SCAN+rVV10 then chose among several forms. SiMe₃ took the place of H in half of the silanols. Here its cell has 64 O, 36 Si, 48 H, 12 C, Hf and 4 F in all, on 1.63 nm², which makes 0.61 of the added species per nm². The groups are crowded, and this is one of several ways to place them.", "definition": "A binding energy is the energy that takes one electron out of that atom's core shell, with the other electrons relaxed and the nuclei held, as in the main line of an X-ray photoelectron spectrum (XPS). It counts from the clean face's vacuum level, with the substrate's own lines held where they are on the clean face, as spectra are aligned in practice. A measured spectrum counts from the sample's Fermi level, and so lies several eV lower, so it's the distances between the lines here, the substrate's included, that compare with one. A shift is this line less the other, so that a positive one is a higher binding energy. Its initial-state part is the change in the depth of the shell's Kohn–Sham level without a hole, and its final-state part is the rest, which is negative where the hole is better screened. Satellites, multiplets and vibrations are left out.", "method": "Plane-wave PAW DFT in VASP 6.6.1, in r²SCAN, HSE06 and PBEsol, all on that one structure, with a cutoff of 450 eV, real-space projectors, Gaussian smearing of 0.05 eV, the Γ point, and the Coulomb kernel cut off across the vacuum. The PAW files are O, Si_GW, H, C, Hf_sv_GW and F. Each energy is the difference of two self-consistent total energies, with and without the hole (ΔSCF). The hole is spherical and has no spin, and the rest of the core is frozen. The runs have no spin. The electron leaves the slab. Our own classical correction turns the thin slab, with a hole in every cell, into a thick solid with one hole. It treats the hole as a charge in a layered dielectric (after Komsa and Pasquarello, Phys. Rev. Lett. 110, 095505, 2013), whose permittivity is the slab's own answer to a field in r²SCAN. With a hole the bands' fillings are held, with few or no empty bands, so VASP's warnings of too few bands and of their order are expected. The energy is minimised until a step gains under 3 meV, or for at most 16 steps (twice, if those still gain over 30), in PBEsol from the ground state's orbitals, and then in each other functional from the last one's. That aims at the state which grows out of the ground state, though where the hole pulls an empty level down, electrons can drift into it. Charges are Bader's, from critic2, and count the hole's own. They're only a rough guide to a shift, since a hole makes its atom's basin swell, and the border between two atoms of one element moves easily. So a species' gain of Bader electrons overstates what the hole draws from the slab, most of all where its atom is bonded to the surface. A bond here is a distance within about 0.4 Å of the sum of two covalent radii.", "scale": "The calculation gives only differences, so each functional is made to match one measured line of each element, which no shift depends on: Hf 4f7/2 at 14.2 eV from the Fermi level in hafnium (as given by the X-Ray Data Booklet), with HSE06 made to match r²SCAN on HfCl4 gas instead; F 1s at 694.31 eV in HF gas (as given by Beach, 1985); O 1s at 539.9 eV in H2O gas (as given by Ozaki et al., 2016); Si 2p3/2 at 107.1 eV in SiH4 gas (our estimate from the 107.3 eV that Ozaki et al., 2016 give for Si 2p, which we take for the doublet's centre). ", "known_errors": "Our lab check was on OH, water and small molecules on oxides, half of them on TiO₂. r²SCAN missed 14 measured shifts between two lines of one element in one sample by 0.30 eV on average, or 11% of their mean size (HSE06 by 0.31 eV and PBEsol by 0.29 eV), and by 1.1 at most, and had the right sign in 14 of the 14 of 0.2 eV or more. It missed 4 distances between lines of unlike elements by 0.34 eV on average, or 0.16% (HSE06 by 0.26 eV and PBEsol by 0.53 eV), and by 0.5 at most. That met our own marks. It had no case like this one, with such a species on this sort of substrate, so these values' errors may be larger. A transition metal's own line in a compound is less sure: r²SCAN missed 6 measured shifts of Ti, Cr, Fe and Co between gases by 0.45 eV on average, or 18% (HSE06 by 0.30 eV). The scale of Hf is set in a metallic crystal, and carries over to other materials less well. On such scales r²SCAN's binding energies of gases were off from measurements by -0.1 to +0.1 eV for Sn, -1.2 to -0.3 eV for Ti, -1.1 to -0.3 eV for Cr, +0.3 to +0.4 eV for Fe and +0.2 to +0.9 eV for Co (at most 0.3%), and no other element was tested. A distance between such a line and another element's has that error too, and shifts between like compounds should be surer. On the molecules by which we chose the PAW files, r²SCAN's shifts differed on average from those of all-electron PySCF, whose whole core relaxes, by 0.04 eV for Hf (2%; 3 molecules; 0.25 eV in the final-state part alone), 0.03 eV for F (3%; 8 molecules; 0.01 eV in the final-state part alone), 0.03 eV for O (2%; 8 molecules; 0.05 eV in the final-state part alone) and 0.18 eV for Si (7%; 6 molecules; 0.11 eV in the final-state part alone). In tests on a few insulators and semiconductors, a line moved by 0.03 eV on average and 0.16 at most with the holes twice as far apart, at the same coverage (21 holes, in PBEsol); by 0.03 eV on average and 0.10 at most with a thicker slab (9 holes, in PBEsol); by 0.01 eV on average and 0.08 at most with a finer k-mesh (15 holes, in PBEsol); by 0.03 eV on average and 0.13 at most with a cutoff of 600 eV and exact projectors (9 holes, in r²SCAN). Between our thin slabs of one compound, the distance of the substrate's own lines from each other varies by up to about 0.4 eV (0.7 in SrTiO₃). No shift of a surface species from a free molecule was checked against measurements, and such a one also has the error of the face's vacuum level. The lines are for this coverage, and include the field of the species in the other cells. In three PBEsol tests outside metals, a quarter of the coverage moved a line by 0.14 to 0.37 eV, or 14 to 27% of the species' change to the vacuum level. A line also depends on its structure: bonds 0.02 Å shorter moved one molecule's Hf 4f by 0.22 eV.", "substrate": {"about": "Its own lines are of a hole on one atom near the clean slab's middle, which is only 7 Å under its outermost atoms, moved by their initial-state shifts to the mean of that element's atoms there.", "binding_energy_eV": {"Si 2p3/2": {"r²SCAN": 107.84, "HSE06": 107.87, "PBEsol": 107.58}, "O 1s": {"r²SCAN": 537.27, "HSE06": 537.23, "PBEsol": 537.22}}, "electronic_permittivity_in_the_slab's_middle_in_r²SCAN": 2.2, "change_of_the_vacuum_level_from_the_clean_face's_in_r²SCAN_eV": 0.4}, "lines": [{"line": "Hf 4f7/2", "atom": "Hf1", "which_is": "Hf in HfF4, bonded to 4 F, and to O of the surface", "atoms_like_it_with_itself": 1, "bond_lengths_ang": {"F": [1.9, 1.91, 1.91, 1.93], "surface O": [2.31]}, "height_over_the_clean_face's_outermost_heavy_atom_ang": -1.5, "binding_energy_eV": {"r²SCAN": 23.04, "HSE06": 23.1, "PBEsol": 22.6}, "shifts": [{"from": "free HfF4's Hf bonded to 4 F", "eV": {"r²SCAN": -2.17, "HSE06": -2.18, "PBEsol": -2.26}, "initial-state_part_in_r²SCAN_eV": -0.93, "final-state_part_in_r²SCAN_eV": -1.24}], "in_r²SCAN": {"bader_charge_without_and_with_the_hole_e": [2.72, 2.98], "species'_gain_of_bader_electrons_with_the_hole": 0.19, "correction_for_the_hole's_images_already_included_eV": 2.16}}, {"line": "F 1s", "atom": "F2", "which_is": "F in HfF4, bonded to Hf", "atoms_like_it_with_itself": 4, "bond_lengths_ang": {"Hf": [1.91]}, "height_over_the_clean_face's_outermost_heavy_atom_ang": -0.8, "binding_energy_eV": {"r²SCAN": 690.17, "HSE06": 690.14, "PBEsol": 690.16}, "shifts": [{"from": "free HfF4's F bonded to Hf", "eV": {"r²SCAN": -2.43, "HSE06": -2.46, "PBEsol": -2.46}, "initial-state_part_in_r²SCAN_eV": -1.28, "final-state_part_in_r²SCAN_eV": -1.15}], "in_r²SCAN": {"bader_charge_without_and_with_the_hole_e": [-0.7, 0.03], "species'_gain_of_bader_electrons_with_the_hole": 0.11, "range_of_the_like_atoms'_initial-state_shifts_from_this_one_eV": [0.0, 0.33], "correction_for_the_hole's_images_already_included_eV": 2.2}}, {"line": "O 1s", "atom": "O3", "which_is": "surface O bonded to H and Si, and to Hf of the species", "atoms_like_it_with_itself": 1, "bond_lengths_ang": {"H": [0.97], "Si": [1.67], "species Hf": [2.31]}, "height_over_the_clean_face's_outermost_heavy_atom_ang": -3.3, "binding_energy_eV": {"r²SCAN": 539.08, "HSE06": 539.08, "PBEsol": 538.94}, "shifts": [{"from": "the substrate's own line", "eV": {"r²SCAN": 1.81, "HSE06": 1.85, "PBEsol": 1.72}, "initial-state_part_in_r²SCAN_eV": 1.51, "final-state_part_in_r²SCAN_eV": 0.3}], "in_r²SCAN": {"bader_charge_without_and_with_the_hole_e": [-1.48, -0.9], "correction_for_the_hole's_images_already_included_eV": 2.08}}], "agreement_of_the_functionals": {"shifts_whose_sign_they_agree_on": 3, "shifts_whose_sign_they_disagree_on": 0, "their_mean_span": "0.09 eV, or 4% of the shifts' mean size"}, "clean_face's_top_atoms'_binding_energies_in_r²SCAN_eV": ["O bonded to H and Si, 3.3 Å deep: 537.76", "O bonded to 2 Si, 2.7 Å deep: 536.72"], "structure": {"about": "In Å, with z along the outward normal. The atoms with lines are numbered, and the rest of the species and the slab's nearest atoms follow.", "cell_ang": [[12.857, 0.0, 0.0], [-2.052, 12.692, 0.0], [0.0, 0.0, 23.0]], "atoms": ["Hf1 0.00 0.00 0.00", "F2 -0.67 1.64 0.73", "O3 -0.01 1.42 -1.82", "F 0.02 -0.98 1.63", "F -1.12 -1.10 -1.08", "F 1.88 -0.17 -0.40", "H -0.34 2.31 -1.64", "Si 0.16 0.91 -3.40", "H 3.25 -1.01 -1.47", "H -0.76 -3.08 1.54", "H 1.42 2.43 0.72", "H -2.82 0.59 -0.03", "O 0.93 -0.48 -3.24", "H -2.90 -0.92 0.90", "O 0.99 1.98 -4.25", "O -1.29 0.68 -4.05", "H 3.78 0.77 1.41", "O 0.05 -2.96 -2.88", "O 3.92 -1.62 -1.81", "H -3.31 0.63 1.66", "C -3.37 0.04 0.74", "Si -1.33 -3.79 -2.75", "C 2.00 3.34 0.57", "O -2.53 -2.87 -3.33", "O -1.61 -4.27 -1.26", "O 3.88 2.22 -1.25", "H -0.29 4.78 1.65", "H 1.52 3.91 -0.23", "H -3.91 -2.71 -0.32", "C -1.08 -4.12 1.57"]}, "run_times": ["the ground state of a slab in VASP, in PBEsol and then r²SCAN and then HSE06, with its answer to a field (165 atoms): 1,575 s on 16 vCPUs (AMD EPYC).", "a core hole of a slab in VASP, in PBEsol and then r²SCAN and then HSE06, 3 runs (165 atoms): 1,088 to 1,586 s each on 16 vCPUs (AMD EPYC, Intel Xeon)."]}